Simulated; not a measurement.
{"formula": "LiNbAs2O6", "space_group": "C2", "property": "effective masses", "method": {"name": "r²SCAN without spin–orbit coupling or phonons, as the bare bands' conductivity masses, averaged over each edge's carriers at 300 K", "program": "The DFT code and BoltzTraP2 26.3.1"}, "notes": ["A carrier's mass is the harmonic mean over directions.", "The distance to the next band is the least at one k-point, among the states within 0.1 eV of the edge.", "Coordinates of k are in the reciprocal axes of the conventional cell.", "The remaining notes are on the crystal's structure and ground state.", "In a wide-gap oxide of Ti, V, Nb, Ta, Mo or W, the gap in r²SCAN is typically 0 to 15% below the measured edge of absorption, by our tests."], "caution": "Some of these results are doubtful; see the notes after them.", "values": {"electron_mass_mₑ": 4.2, "electron_masses_by_direction_mₑ": {"at 3° from a": 2.2, "along b": 5.3, "at 3° from the normal to the ab plane": 13}, "electron_density_of_states_mass_mₑ": 9.2, "effective_density_of_conduction_states_at_300_K_per_cm3": 7e+20, "conduction_bottom_at": "zone-boundary point k = (0.5, 0.5, 0)", "distance_to_the_next_conduction_band_eV": 0.0, "hole_mass_mₑ": 4.4, "hole_masses_by_direction_mₑ": {"at 15° from a": 3.5, "at 15° from the normal to the ab plane": 3.7, "along b": 8.1}, "hole_density_of_states_mass_mₑ": 7.4, "effective_density_of_valence_states_at_300_K_per_cm3": 5.1e+20, "valence_top_at": "near k = (0.42, 0, −0.63)", "distance_to_the_next_valence_band_eV": 0.33}, "structure": {"cell": {"a": 9.29, "b": 6.268, "c": 6.02, "beta": 128.16}, "sites": [["Li", "2a", 0, 0, 0], ["Nb", "2b", 0, 0.4198, 0.5], ["As", "4c", 0.2475, 0.0633, 0.6886], ["O", "4c", 0.0645, 0.1479, 0.344], ["O", "4c", 0.0649, 0.6095, 0.3295], ["O", "4c", 0.2481, 0.8336, 0.1912]], "relaxed_in": "r²SCAN", "starting_structure": "a calculated one from the Alexandria database"}, "ground_state": {"method": "r²SCAN", "program": "dft", "energy_above_hull_meV_per_atom": 67, "magnetic_order": "none"}, "notes_on_the_results": {"on_the_method": {"known_error": "We have no test on bands as narrow as its electrons' and holes', whose masses depend strongly on the functional, and whose real carriers often hop as small polarons."}}, "run_times": {"this_property": ["r²SCAN single point with band energies, 2 runs (10 atoms, 4×4×4 k-mesh): 9 s (bands at 1 k-point) and 34 s (bands at 116 k-points) on 4 vCPUs (Intel Xeon).", "r²SCAN single point with band energies, 4 runs (10 atoms, 4×4×4 k-mesh): from 11 s (bands at 293 k-points) to 21 s (bands at 320 k-points) on 16 vCPUs (Intel Xeon), summing to 67 s.", "BoltzTraP2, band interpolation and Boltzmann transport (10 atoms, 5 bands, 634 irreducible k-points): 10 s on 4 vCPUs (AMD EPYC).", "Together these used 21 vCPU-minutes."]}}